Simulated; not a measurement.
{"formula": "Nb6FeAs2", "space_group": "P-62m", "property": "electric field gradients and quadrupole couplings", "method": {"name": "r²SCAN", "program": "dft", "known_error": "In our tests on 74 crystals, none a known magnet or with a U, 83 quadrupole couplings lay typically 10% from the measured ones, but small ones can be far off, and in four salts with nearly degenerate d orbitals Fe's Mössbauer splittings were mostly 1.6 to 3 times too large."}, "notes": ["The gradients are for atoms at rest. Vzz is the tensor's principal value of largest size. A coupling is the size of eQVzz/h, for the isotope's tabulated quadrupole moment Q (Stone, IAEA, INDC(NDS)-0833, 2021). A site's number counts its element's sites in the structure's order.", "The gradients are those of the magnetic state, whose order, uneven filling of the orbitals or slight distortion can give a site a gradient or an asymmetry that the structure's symmetry forbids. Where it makes a site's atoms differ, the largest is given. An NQR line leaves out the hyperfine field of that order, which would split it.", "The remaining notes are on the crystal's structure and ground state.", "r²SCAN puts the magnetic metals Cr, Fe and Co too low in energy beside many of their compounds, so one that has been made can seem unstable, most of all where that element is among its competing phases.", "r²SCAN can give a metal moments that are too large, or that the real one lacks, and can choose the wrong order."], "caution": "Some of these results are doubtful; see the notes after them.", "structure": {"cell": {"a": 7.075, "c": 3.44}, "sites": [["Nb", "3f", 0.413, 0, 0], ["Nb", "3g", 0.7512, 0, 0.5], ["Fe", "1a", 0, 0, 0], ["As", "2d", "1/3", "2/3", 0.5]], "relaxed_in": "r²SCAN", "starting_structure": "a calculated one from the Alexandria database"}, "values": {"sites": {"Nb1": {"Vzz_1e21_V_per_m2": -9.07, "asymmetry": 0.82, "isotope": "93Nb", "quadrupole_coupling_size_MHz": 70.2, "highest_NQR_line_MHz": 11.0}, "Nb2": {"Vzz_1e21_V_per_m2": 4.78, "asymmetry": 0.24, "isotope": "93Nb", "quadrupole_coupling_size_MHz": 37.0, "highest_NQR_line_MHz": 6.14}, "Fe": {"Vzz_1e21_V_per_m2": 0.1, "asymmetry": 0.0}, "As": {"Vzz_1e21_V_per_m2": 1.32, "asymmetry": 0.0, "Vzz_axis": "along c", "isotope": "75As", "quadrupole_coupling_size_MHz": 9.92, "highest_NQR_line_MHz": 4.96}}}, "ground_state": {"method": "r²SCAN", "program": "dft", "energy_above_hull_meV_per_atom": 65, "magnetic_order": "antiferromagnetic"}, "notes_on_the_results": {"notes": ["By Löwdin's projections, As's p orbital along the axis of Vzz holds 1.21 electrons, and the two across it 1.23 each on average. These counts move charge from anions to cations, so they compare only between sites with like neighbours, and to about 0.03 electron. In our tests an imbalance of under 0.2 electron followed the gradient poorly.", "At Nb1, Nb2 and Fe, a coarser mesh of k-points may change the gradient by up to a quarter, or by 0.04 × 10²¹ V/m² where it is small.", "Where the asymmetry is near 1, Vzz's sign and axis say little."]}, "run_times": {"this_property": ["r²SCAN single point with electric field gradients, 2 runs (18 atoms, spin-polarised): 87 s (7×7×7 k-mesh) and 2.4 min (810 k-points) on 16 vCPUs (AMD EPYC).", "r²SCAN single point (18 atoms, 7×7×7 k-mesh, spin-polarised): 78 s on 16 vCPUs (AMD EPYC).", "Together these used 82 vCPU-minutes."]}}